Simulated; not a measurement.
{"formula": "Hf2ZrTiN4", "space_group": "P2/m", "property": "plasma frequency and Fermi velocity", "method": {"name": "r²SCAN", "program": "The DFT code and BoltzTraP2 26.3.1", "known_error": "In our tests on 28 metals, its plasma frequencies missed the measured ones by 13% in the median and were mostly too high, most of all in the magnets Fe and FeSn, at 1.7 and 2.6 times the measured."}, "notes": ["BoltzTraP2 interpolated the bands from 12630 irreducible k-points. The sums over the Fermi surface are at 300 K, without spin–orbit coupling. The plasma frequency is Drude's, unscreened. All electrons are taken to have one mean free path λ, which isn't calculated. Correlations that make electrons heavier are left out."], "values": {"plasma_frequency_eV": 7.16, "rms_fermi_velocity_1e5_m_per_s": 7.77, "resistivity_times_mean_free_path_1e-16_ohm_m2": 7.75, "lowest_plasma_frequency_eV": 6.38, "highest_plasma_frequency_eV": 7.6, "resistivity_times_mean_free_path_along_best_axis_1e-16_ohm_m2": 7.05, "resistivity_times_mean_free_path_along_worst_axis_1e-16_ohm_m2": 9.29}, "structure": {"cell": {"a": 5.484, "b": 3.175, "c": 5.491, "beta": 109.47}, "sites": [["Hf", "1a", 0, 0, 0], ["Hf", "1f", 0, 0.5, 0.5], ["Zr", "1e", 0.5, 0.5, 0], ["Ti", "1g", 0.5, 0, 0.5], ["N", "2m", 0.2455, 0, 0.7428], ["N", "2n", 0.2503, 0.5, 0.2557]], "relaxed_in": "r²SCAN", "starting_structure": "a calculated one from the Alexandria database"}, "ground_state": {"method": "r²SCAN", "program": "dft", "energy_above_hull_meV_per_atom": 63, "magnetic_order": "none"}, "notes_on_the_results": {"notes": ["The plasma frequency is 7.60 eV along b, 7.43 at 3° from c and 6.38 at 3° from the normal to the bc plane, with a root mean square of 7.16. On their own k-mesh, these sums have 0.37 states per eV and atom at the Fermi level.", "The resistivity times λ is 7.05 × 10⁻¹⁶ Ω m² along b, 7.26 at 5° from c and 9.29 at 5° from the normal to the bc plane, with a harmonic mean of 7.75."]}, "run_times": {"this_property": ["r²SCAN single point with band energies, 16 runs (8 atoms, 432 k-points): from 11 s (bands at 320 k-points) to 23 s (bands at 2,105 k-points) on 16 vCPUs, summing to 4.5 min.", "BoltzTraP2, band interpolation and Boltzmann transport, 3 runs (8 atoms, 5 bands): from 10 s (241 irreducible k-points) to 19 s (1,688 irreducible k-points) on 4 vCPUs (Intel Xeon), summing to 40 s.", "BoltzTraP2, band interpolation and Boltzmann transport, 2 runs (8 atoms, 5 bands): 59 s (4,631 irreducible k-points) and 8.2 min (12,630 irreducible k-points) on 32 vCPUs (Intel Xeon).", "Together these used 6.1 vCPU-hours."]}}